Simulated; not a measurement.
{"formula": "CoPt3O8", "space_group": "R-3m", "property": "altermagnetism and spin splitting", "method": {"name": "r²SCAN+rVV10", "program": "dft", "known_error": "Its classing of a given order agreed with a second analysis for all 137 antiferromagnets in our tests, so it is as sure as the calculated order and structure."}, "notes": ["These values belong to the calculated collinear order, which may well not be the real one, and another order would have others.", "In the calculated order, spins are opposed in all of the Co–Co pairs at 5.51 Å and in none at 6.08 Å. The real crystal's pattern can be another.", "The values leave out spin–orbit coupling.", "The remaining notes are on the crystal's structure and ground state.", "Without a U, the gap in r²SCAN+rVV10 of a compound with moments on an open d shell can be several times too narrow.", "r²SCAN+rVV10 can choose the wrong magnetic order, or give one to a crystal that really has none."], "caution": "The crystal's structure or ground state is in some doubt; see the notes after the results.", "values": {"is_altermagnet": false, "largest_spin_moment_within_a_sphere_μB": 0.71}, "structure": {"cell": {"a": 6.081, "c": 12.753}, "sites": [["Co", "3a", 0, 0, 0], ["Pt", "9e", 0.5, 0, 0], ["O", "6c", 0, 0, 0.2574], ["O", "18h", 0.1587, 0.8413, 0.0718]], "relaxed_in": "r²SCAN+rVV10", "starting_structure": "a calculated one from the Alexandria database"}, "ground_state": {"method": "r²SCAN+rVV10", "program": "dft", "energy_above_hull_meV_per_atom": 98, "magnetic_order": "antiferromagnetic", "kind_of_order_is_decided_in_this_method": false}, "notes_on_the_results": {"notes": ["It isn't an altermagnet, since a translation takes one spin's atoms to the other's, which makes the two spins' bands the same at every k-point. None of the orders that were searched is one.", "The remaining notes are on the crystal's structure and ground state.", "The magnetic order is undecided, since the lowest states are too close to rank with confidence."]}}